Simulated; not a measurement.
{"formula": "Ag2Al2TeSe3", "space_group": "C2", "property": "Pockels effect", "method": {"name": "r²SCAN perturbation theory for χ⁽²⁾, the Raman tensors and the Born charges, and r²SCAN+rVV10 finite displacements for the vibrations at Γ, in a clamped cell at 0 K and at low optical frequency", "program": "The DFT code, with our own scripts for combining those by Veithen, Gonze and Ghosez's formula", "known_error": "In our tests on ten bulk crystals with gaps over 1.5 eV in r²SCAN, a main entry was typically 16% from the measured one and 0.6 to 1.3 times it, but three or four times off against films of AlN and GaN, and other entries were rougher."}, "notes": ["r is in Voigt's notation, with x along a, y along b and z normal to both. Symmetry gives the entries that aren't listed, and all change sign in the inverted crystal.", "Each largest value is over all polarisations of the light and directions of the field. The field's sense, which isn't given, is the one that makes r positive, and its parts' signs follow that.", "A field E changes the refractive index n by −n³rE/2.", "The electrons' and the ions' parts are given for the six largest entries only.", "The values leave out spin–orbit coupling.", "The remaining notes are on the crystal's structure and ground state.", "r²SCAN+rVV10 puts Cu's and Ag's filled d levels too high, so such a compound's gap is typically 0.6 to 1.1 eV too narrow, and can close."], "structure": {"cell": {"a": 12.573, "b": 6.013, "c": 6.137, "beta": 117.71}, "sites": [["Ag", "4c", 0.133, 0, 0.873], ["Al", "4c", 0.129, 0.5251, 0.3892], ["Te", "2a", 0, 0.2886, 0], ["Se", "2b", 0, 0.7369, 0.5], ["Se", "4c", 0.2495, 0.2697, 0.7107]], "relaxed_in": "r²SCAN+rVV10", "starting_structure": "a calculated one from the Open Quantum Materials Database"}, "values": {"largest_r_pm_per_V": 3.53, "largest_n3r_pm_per_V": 59.5, "largest_n3r_over_the_permittivity_along_the_field_pm_per_V": 6.73, "of_the_largest_r": {"light_polarised": "at θ = 41° from z and φ = 63° from x", "field": "at θ = 44° from z and φ = 69° from x", "electrons_part_pm_per_V": 2.45, "ions_part_pm_per_V": 1.08, "clamped_permittivity_along_the_field": 8.84, "vibrations_that_give_most": [{"frequency_cm-1": 158, "part_pm_per_V": 0.32, "kinetic_energy": "74% on Se and 23% on Ag"}, {"frequency_cm-1": 142, "part_pm_per_V": 0.2, "kinetic_energy": "53% on Se, 27% on Ag and 12% on Te"}, {"frequency_cm-1": 150, "part_pm_per_V": 0.19, "kinetic_energy": "65% on Se and 28% on Ag"}]}, "r_pm_per_V": {"r32": 2.44, "r43": 2.28, "r52": 1.66, "r63": 1.59, "r12": -1.43, "r41": 1.42, "r61": -1.05, "r22": 0.75}, "electrons_parts_pm_per_V": {"r32": 1.54, "r43": 1.55, "r52": 1.12, "r63": 1.15, "r12": -0.66, "r41": 1.06}, "ions_parts_pm_per_V": {"r32": 0.9, "r43": 0.73, "r52": 0.54, "r63": 0.44, "r12": -0.77, "r41": 0.36}, "refractive_indices_for_light_polarised": {"at θ = 76° from z and φ = 0° from x": 2.512, "along b": 2.565, "at θ = 14° from z and φ = 180° from x": 2.586}}, "ground_state": {"method": "r²SCAN+rVV10", "program": "dft", "energy_above_hull_meV_per_atom": 29, "magnetic_order": "none"}, "notes_on_the_results": {"notes": ["The electrons' response keeps r²SCAN's own gap, which is about 1.7 eV on its k-mesh, though a mesh can miss the band edges. The cell is clamped, as above its acoustic resonances, so the part that a piezoelectric strain adds is left out.", "The product n³r is largest for about the same light and field as r.", "The ratio of n³r to the clamped permittivity along the field is largest for about the same light and field as r."]}, "run_times": {"this_property": ["r²SCAN DFPT Raman tensors and χ⁽²⁾ with their ground state (8 atoms, 4×4×4 k-mesh, 8×8×8 k-mesh for the density and further k-points of its own for the field's response): 6.4 min on 16 vCPUs (AMD EPYC).", "r²SCAN+rVV10 finite-difference Γ-point phonons with their ground state (8 atoms, 75 k-points): 63 s on 16 vCPUs (AMD EPYC).", "r²SCAN DFPT permittivity and Born charges with their ground state (8 atoms, 75 k-points, 7×7×7 k-mesh for the density and further k-points of its own for the field's response): 63 s on 16 vCPUs (AMD EPYC).", "Together these used 2.3 vCPU-hours."]}}